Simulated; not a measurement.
{"formula": "Ag2AuS2", "space_group": "I4/mmm", "property": "relaxed structure and formation energy", "method": {"name": "r²SCAN+rVV10", "program": "dft", "known_error": "On layered crystals in our tests, it missed measured formation enthalpies by 0.08 eV per atom and volumes by 1.9% on average. Its competing phases and elements may have used any of our builds. Put on one zero, their energies agreed within 0.13 meV per atom in nine of ten, but about one magnetic run in fifty ended in another state."}, "notes": ["A learned potential took the relaxation's first steps, and DFT finished it. No distortion of lower symmetry was looked for, except any that an order of spins or orbitals brings, so the crystal may be unstable against one.", "The values with spin–orbit coupling rest on a further run, with no atom moved. All the others leave it out.", "The hull is built from a list of measured and predicted phases of these elements, in the same method. Most of those were relaxed by a learned potential and then loosely by DFT, which in a few left the potential's cell as it was.", "In our tests the cohesive energies of 22 transition metals missed by 0.4 eV per atom on average, and a compound carries its elements' errors in proportion.", "The states at the Fermi level are averaged over about 0.1 eV.", "The formation energy is relative to fcc Ag, fcc Au and orthorhombic S₈.", "Our list of phases has no other structure of this formula, so none was compared."], "structure": {"cell": {"a": 3.621, "c": 15.389}, "sites": [["Ag", "4e", 0, 0, 0.3507], ["Au", "2a", 0, 0, 0], ["S", "4e", 0, 0, 0.1501]], "relaxed_in": "r²SCAN+rVV10", "before_relaxation": {"source": "a calculated one from the Alexandria database", "space_group": "I4/mmm", "cell": {"a": 3.664, "c": 16.039}, "sites": [["Ag", "4e", 0, 0, 0.3523], ["Au", "2a", 0, 0, 0], ["S", "4e", 0, 0, 0.1454]]}}, "values": {"formation_energy_eV_per_atom": -0.08, "energy_above_hull_meV_per_atom": 35, "cohesive_energy_eV_per_atom": 3.34, "band_gap_eV": 0.0, "states_at_fermi_level_per_eV_per_atom": 0.2, "unenhanced_sommerfeld_coefficient_mJ_per_K2_per_mol_of_atoms": 0.48, "density_g_per_cm3": 7.85, "volume_Å3_per_atom": 20.18, "magnetic_order": "none", "formation_energy_with_spin_orbit_eV_per_atom": -0.072, "band_gap_with_spin_orbit_eV": 0.0, "states_at_fermi_level_with_spin_orbit_per_eV_per_atom": 0.21, "dimensions_of_bonding": 2, "is_polar": false, "nearest_neighbours_Å": {"Au–S": 2.31, "Ag–S": 2.56}, "neighbours": {"Ag": "5 S (4 at 2.56 and 1 at 3.09 Å) [AgS₅ square pyramid]", "Au": "2 S at 2.31 Å (180° apart)", "S": "1 Au at 2.31 Å and 5 Ag (4 at 2.56 and 1 at 3.09 Å)"}, "shortest_distances_of_other_pairs_Å": {"Ag–Au": 3.44, "Ag–Ag": 3.62, "Au–Au": 3.62}, "lowest_mixture_of_other_formulas": [{"formula": "Ag3AuS2", "space_group": "I4_132", "share_of_atoms": 0.6, "formation_energy_eV_per_atom": -0.118, "structure_is_from": "the Materials Project"}, {"formula": "AgAuS2", "space_group": "P2_1/c", "share_of_atoms": 0.4, "formation_energy_eV_per_atom": -0.11, "structure_is_by_analogy": true}], "energy_above_that_mixture_meV_per_atom": 35}, "notes_on_the_results": {"notes": ["Through its 5 S, Ag shares edges with 8 Ag, and corners with 4 Ag (Ag–S–Ag 179°). That count leaves out Au.", "The strongest bonds, judged by their lengths, form layers, and the shortest contact between those is Ag–S at 3.09 Å. The longer bonds between the layers would make it count as three-dimensional if all were about 0.1 Å shorter, so calling it layered says little about how firmly the layers hold.", "No lower state came from starting with parallel spins."]}, "run_times": {"relaxation_and_ground_state": ["The learned potential PET-MAD, first guess at the structure, which DFT may not use (5 atoms): 14 s on 4 vCPUs (Intel Xeon).", "r²SCAN+rVV10 single point, 4 runs (5 atoms): from 6 s (400 k-points, light settings) to 8 s (400 k-points, spin-polarised, light settings) on 4 vCPUs (AMD EPYC), summing to 30 s.", "r²SCAN+rVV10 relaxation (5 atoms, 400 k-points, 9 steps): 15 s on 4 vCPUs (AMD EPYC).", "r²SCAN+rVV10 relaxation (5 atoms, 1,125 k-points, 6 steps): 8 s on 16 vCPUs (AMD EPYC).", "r²SCAN+rVV10 single point with band energies (5 atoms, 512 k-points, bands at 184 k-points): 13 s on 4 vCPUs (AMD EPYC).", "r²SCAN+rVV10 single point with density of states (5 atoms, 243 k-points, 1,944-point k-mesh for the density of states): 11 s on 4 vCPUs (AMD EPYC).", "r²SCAN+rVV10+SOC single point with density of states (5 atoms, 243 k-points, 1,944-point k-mesh for the density of states): 15 s on 16 vCPUs (AMD EPYC).", "Together these used 12 vCPU-minutes."]}}